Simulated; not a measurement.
{"property": "capture of carriers at a defect's level", "host": "α-quartz SiO₂", "formula": "SiO2", "space_group": "P3_221", "defect": "F on a site of O next to a vacancy of O", "symbol": "F_O–v_O", "level": "(0/-1)", "method": "Every value is calculated by DFT, and not measured, in our plane-wave PAW DFT code. Each is under its method's name: the screened hybrid HSE06; DD-r²SCAN, which is r²SCAN with a share of 1/ε∞ = 0.417 of unscreened exact exchange; the middle-range hybrid HISS; or plain r²SCAN, whose gap is too narrow. The cell has 144 sites, on r²SCAN's lattice, with one mean-value k-point and smooth cutoffs centred on 510 eV (HSE06 and HISS) and 570 eV (DD-r²SCAN and r²SCAN). Each charge's start came from a search of many sites, shapes and spins in r²SCAN and HSE06, on an earlier build. HSE06 relaxed those starts. To find two states that a downhill path joins, one charge's structure is then given the other charge and relaxed. Each method relaxed both states at those spins, and followed each along the line through the minima, with closed shells kept unpolarised. Lower electronic states were searched for at both minima's structures, and not at the other points. The points take a looser SCF tolerance than the default, which moved a test's energy by under 0.2 meV. Where the carrier leaves its orbital on the defect, the difference of the two curves is extended as a straight line. Levels have Kumagai and Oba's correction (Phys. Rev. B 89, 195205), and count from that method's own band edges. The ions beyond the cell are added, as a second vibration that a point charge displaces, to the relaxation energies, Huang–Rhys factors, light, barriers and cross-sections. Cross-sections follow Alkauskas, Yan and Van de Walle (Phys. Rev. B 90, 075202), on each method's anharmonic curves. All take HSE06's electron–phonon coupling with the bands within 26 meV of the edge, uncorrected for the cell's charge, and a point charge's Sommerfeld factor at HSE06's harmonic mean mass. That analysis is by our own code. There is no spin–orbit coupling, dispersion term, vibrational entropy or narrowing of the gap by vibrations.", "lab_check": {"result": "This kind missed most of the marks that were set before it was compared with measurements. Only its levels passed. The figures are HSE06's, mostly for Si, Ge and GaN, and no gate oxide or silicon nitride was checked.", "levels": "Passed in HSE06 and DD-r²SCAN, and missed in the other two. 55 of 57 were found, and missed by 0.13 eV on average (10% of the gap), and by up to 0.67. DD-r²SCAN's missed by 0.13, HISS's by 0.18 and r²SCAN's by 0.28. Differences within a host missed by 0.14 eV, which is 90% of their mean size, though those over 0.2 eV had the right sign in 93% of pairs. The only three in oxides (Ga₂O₃ and ZnO) were all about 0.4 eV too shallow (34 to 71% of their depth). HSE06's gaps of GaN and AlN are 8% too narrow, and the other hybrids' 5 to 16% too wide. Oxides' gaps may be further off.", "relaxation_energies": "Missed. 20 were too large by 0.17 eV on average (53% of the measured mean), as an offset and not a factor, and the other hybrids' were larger still. In GaN about 0.07 eV of that comes from how the measured ones are defined. Changes within a host were good to 28%, and those over 0.1 eV had the right sign in 96% of pairs. Ten phonon energies were 37% too low, largely as they leave out the ions beyond the cell.", "light": "Missed. All 16 energies were too low, by 0.45 eV on average (17%; DD-r²SCAN's missed by 12% and HISS's by 11%) and by up to 1.3 in ZnO, though changes over 0.2 eV within a host all had the right sign. Ten widths in GaN were within 11% on average, but their order was unreliable.", "cross_sections": "Missed badly. 30 of 44 got a value. The 16 that release under three times their relaxation energy were off by a median factor of 10, and by up to 10⁵. The other 14 were off by a median factor of about 6,000, and by up to 10¹⁰ or more, nearly all too low, as were all 7 at attractive centres.", "barriers": "Missed. The cross-sections' own had a value for only 11, which missed by 0.02 eV on average, or as much as their size. Of the 16 classical barriers on the curves, 8 were under 0.1 eV, and the rest were 0.12 to 2.3 eV. So a high barrier or a small cross-section here doesn't show that the real capture is slow."}, "known_error": "A random sample, of 69 levels of 25 defects, was repeated in HSE06 in a cell about twice as large, at one k-point. In gaps over 2 eV the levels moved by 0.3% of the gap on average, the relaxation energies by 1.5% of their mean and the barriers by 5% of theirs. In narrower gaps those were 1.3%, 7% and 27%, the last mostly in a few cases. Cross-sections typically moved under twofold, but at worst by over 10⁵ (in Ge). By the later, fuller set of those repeats, about one in nine distances between the minima, and one in seven Huang–Rhys factors, moved by 10% or more. Searching 26 crossings in all coordinates changed their barriers by about 20% of their mean, and lowered 5 by over 0.1 eV. In a small cell, VASP's HSE06 repeated 172 sums of the two relaxation energies to 0.3% of their mean in the wider gaps, and to 0.5% in the narrower. In one more it ended in another electronic state, and was 55% higher. A barrier that rests on an extended curve is rough. Searching 61 defects again, with three times the random moves, found a lower state at 7 of their 183 stable charges (4%).", "definitions": "Q is the mass-weighted distance along the straight line from the higher charge's minimum (x = 0) to the lower's (x = 1). A charge's relaxation energy is its energy at the other's structure above its own minimum. Its phonon energy is from the cell's curvature along Q about that minimum, and its Huang–Rhys factor counts the phonons in its relaxation. A barrier on the curves is the least classical energy at which the two states meet, with the carrier at its band's edge. Tunnelling or a crossing off the line can make a real activation energy far lower, and a repulsive centre's field adds to it. Marcus's is (released − λ)²/4λ, for the mean relaxation energy λ, where the two are within twofold. A capture is inverted if it releases more than the final charge's relaxation energy. Light's energies are vertical ones, between the level and that band's edge. They're given where they lie in the gap and both charges keep the carrier on the defect, and don't show that it glows. A width is at half height, for a Gaussian. It takes one vibration along the line for all those in the cell, and so is narrower than they would give wherever soft and stiff ones both take part. A cross-section is for direct capture by many phonons alone, into one final structure, and is the coefficient over √(3kT/m), with the density-of-states mass. It leaves out capture through excited or hydrogen-like states, other vibrations, Auger capture and light, so a real one can be far larger. The carrier is taken to be in its band, though many oxides trap holes by themselves. A host's atom between the sites, with an empty site beside it, has sometimes just swung aside by about 1 Å, with its bonds whole. A small v is a vacancy.", "notes_with_values_in_HSE06_unless_they_name_another_method": ["Some of these results are doubtful; see the notes after them."], "band_gap_eV": {"HSE06": 7.82, "DD-r²SCAN": 10.58, "HISS": 8.97, "r²SCAN": 6.61}, "level_above_valence_band_eV": {"HSE06": 6.16, "DD-r²SCAN": 8.16, "HISS": 7.07, "r²SCAN": 5.37}, "distance_between_the_minima_u½Å": {"HSE06": 2.92, "DD-r²SCAN": 2.63, "HISS": 2.66, "r²SCAN": 2.78}, "longest_move_of_an_atom_Å": {"HSE06": 0.36, "DD-r²SCAN": 0.33, "HISS": 0.34, "r²SCAN": 0.34}, "part_of_each_relaxation_energy_from_ions_beyond_the_cell_eV": 0.33, "states": [{"charge": 0, "net_spin_μB": 1, "structure_in_HSE06": "One Si lies between the sites, with 2 O at 1.65 Å and 1 Si at 2.41 Å. One F lies on a 2-fold site of O, with 1 Si at 1.58 Å. A 2-fold site of O is empty, 1.03 Å from the Si and 2.74 Å from the F. A 4-fold site of Si is empty, 1.19 Å from the Si and 1.77 Å from the F. The two empty sites are 1.62 Å apart. Those two atoms are 2.84 Å apart.", "relaxation_energy_eV": {"HSE06": 1.49, "DD-r²SCAN": 1.46, "HISS": 1.48, "r²SCAN": 1.42}, "phonon_energy_meV": {"HSE06": 33, "DD-r²SCAN": 36, "HISS": 36, "r²SCAN": 34}, "Huang_Rhys_factor": {"HSE06": 37.0, "DD-r²SCAN": 34.0, "HISS": 35.0, "r²SCAN": 35.0}}, {"charge": -1, "net_spin_μB": 0, "structure_in_HSE06": "One Si lies between the sites, with 2 O at 1.72 to 1.73 Å and 1 Si at 2.45 Å. One F lies on a 2-fold site of O, with 1 Si at 1.57 Å. A 2-fold site of O is empty, 1.18 Å from the Si and 2.79 Å from the F. A 4-fold site of Si is empty, 1.51 Å from the Si and 1.79 Å from the F. The two empty sites are 1.62 Å apart. Those two atoms are 3.22 Å apart.", "relaxation_energy_eV": {"HSE06": 1.42, "DD-r²SCAN": 1.47, "HISS": 1.47, "r²SCAN": 1.34}, "phonon_energy_meV": {"HSE06": 34, "DD-r²SCAN": 38, "HISS": 38, "r²SCAN": 35}, "Huang_Rhys_factor": {"HSE06": 35.0, "DD-r²SCAN": 32.0, "HISS": 33.0, "r²SCAN": 32.0}}], "electron_capture": {"reaction": "F_O–v_O(0) + e⁻ → F_O–v_O(-1)", "centre": "neutral", "energy_released_eV": {"HSE06": 1.66, "DD-r²SCAN": 2.42, "HISS": 1.9, "r²SCAN": 1.23}, "barrier_on_the_curves_eV": {"HSE06": 0.01, "HISS": 0.03, "r²SCAN": 0.0}, "Marcus's_barrier_eV": {"HSE06": 0.01, "DD-r²SCAN": 0.15, "HISS": 0.03, "r²SCAN": 0.0}, "emitted_light_eV": {"HSE06": 0.24, "DD-r²SCAN": 0.95, "HISS": 0.43}, "its_width_at_0_K_eV": {"DD-r²SCAN": 0.66}, "absorbed_light_that_frees_the_carrier_eV": {"HSE06": 3.15, "DD-r²SCAN": 3.88, "HISS": 3.38, "r²SCAN": 2.66}, "direct_multiphonon_cross_section_at_300_K_cm²": {"HSE06": 3e-16, "DD-r²SCAN": 8.7e-18, "HISS": 1.4e-16, "r²SCAN": 3.2e-16}, "its_range_among_the_hybrids_in_decades": 1.5, "in_HSE06": {"coupling_eV_per_u½Å": 0.0057, "coupling_taken_at": "F_O–v_O(-1)", "Sommerfeld_factor_at_300_K": 1.0, "coefficient_at_300_K_cm³_per_s": 5e-09, "cross_section_cm²": {"150 K": 4.1e-16, "450 K": 2.4e-16}, "its_activation_energy_near_300_K_eV": -0.01}}, "hole_capture": {"reaction": "F_O–v_O(-1) + h⁺ → F_O–v_O(0)", "centre": "attractive", "energy_released_eV": {"HSE06": 6.16, "DD-r²SCAN": 8.16, "HISS": 7.07, "r²SCAN": 5.37}, "barrier_on_the_curves_eV": {"HSE06": "over 2.5", "DD-r²SCAN": "over 2.5", "HISS": "over 2.5", "r²SCAN": "over 2.5"}, "Marcus's_barrier_eV": {"HSE06": "over 2.5", "DD-r²SCAN": "over 2.5", "HISS": "over 2.5", "r²SCAN": "over 2.5"}, "emitted_light_eV": {"HSE06": 4.67, "DD-r²SCAN": 6.7, "HISS": 5.6, "r²SCAN": 3.95}, "its_width_at_0_K_eV": {"HSE06": 0.67, "DD-r²SCAN": 0.68, "HISS": 0.68, "r²SCAN": 0.66}, "absorbed_light_that_frees_the_carrier_eV": {"HSE06": 7.58, "DD-r²SCAN": 9.63, "HISS": 8.54}, "doubts_on_the_cross_section": "In HSE06 the capture releases over three times its relaxation energy, where one vibration gives far too little, and other routes usually take over. An attractive centre often captures much faster through its hydrogen-like states.", "direct_multiphonon_cross_section_at_300_K_cm²": {"HSE06": "under 1e-24", "DD-r²SCAN": "under 1e-24", "HISS": "under 1e-24", "r²SCAN": "under 1e-24"}, "in_HSE06": {"coupling_eV_per_u½Å": 0.013, "coupling_taken_at": "F_O–v_O(0)", "Sommerfeld_factor_at_300_K": 63.0}}, "agreement_between_methods": {"the_level_lies": {"in the gap's upper half": "HSE06, DD-r²SCAN, HISS and r²SCAN"}, "the_lower_barrier_on_the_curves_is": {"the electron's": "HSE06, DD-r²SCAN, HISS and r²SCAN"}, "the_electron's_capture_is": {"inverted": "HSE06, DD-r²SCAN and HISS", "not inverted": "r²SCAN"}, "the_hole's_capture_is": {"inverted": "HSE06, DD-r²SCAN, HISS and r²SCAN"}, "range_of_λ_among_the_hybrids_as_percent_of_its_mean": 1}, "atoms_in_HSE06": {"orbital_that_takes_the_carrier": "By Löwdin's projections at x = 0.5 and one k-point, which can make like atoms differ, it has 64% on Si1 (mostly p), 10% on Si2 (mostly s) and 5% on O1 (mostly p), and 1% on the half of the atoms that is furthest from the defect.", "bonds_and_near_distances_that_change_most_Å_from_0_to_-1": ["Si1–O2 1.654 → 1.731", "Si1–O1 1.649 → 1.718", "Si1–Si2 2.411 → 2.455", "Si4–O7 1.608 → 1.644", "Si2–O3 1.625 → 1.659", "Si2–O4 1.631 → 1.663"], "columns": "atom | place at x = 0, in Å from the defect's middle | move to x = 1, in Å | moments at x = 0 and 1, in μB | Bader charges likewise", "nearest_atoms": ["Si1 | 0.72 0.70 0.37 | 0.15 0.23 0.22 | 0.55 0.00 | 1.73 1.47", "F1 | -1.22 -0.91 -0.93 | -0.08 0.04 -0.02 | 0.01 0.00 | -0.88 -0.87", "Si2 | 1.21 -1.46 1.33 | -0.04 0.06 -0.02 | 0.11 0.00 | 2.53 2.10", "O1 | -0.76 1.30 0.74 | -0.02 0.05 0.02 | 0.07 0.00 | -1.67 -1.68", "Si3 | -1.23 -1.95 -2.12 | -0.01 0.03 0.01 | 0.00 0.00 | 3.36 3.36", "O2 | 0.93 0.94 -1.25 | 0.04 0.04 0.12 | 0.06 0.00 | -1.67 -1.68", "O3 | 0.18 -1.92 2.50 | 0.02 -0.04 0.03 | 0.01 0.00 | -1.68 -1.68", "O4 | 2.65 -1.32 2.08 | 0.00 -0.06 -0.01 | 0.00 0.00 | -1.68 -1.68", "O5 | 0.22 3.11 2.36 | -0.07 0.11 0.06 | 0.01 0.00 | -1.68 -1.70", "O6 | 2.73 2.28 2.71 | 0.11 0.11 0.10 | 0.02 0.00 | -1.69 -1.71", "Si4 | 1.28 2.48 3.40 | 0.00 -0.02 -0.10 | 0.02 0.00 | 3.35 3.31", "O7 | 1.38 3.49 4.63 | -0.01 -0.06 -0.03 | 0.00 0.00 | -1.67 -1.67"]}, "curves_in_HSE06": {"columns": "x | Q in u½Å | the cell's energy in eV above its own minimum, of F_O–v_O(0) | of F_O–v_O(-1). Brackets mark a point that the curve leaves out, as one charge's electrons are changing their state there or before it, and a dash one that wasn't obtained.", "points": ["-1.56 | -4.55 | 2.596 | (5.287)", "-1.14 | -3.31 | 1.396 | (4.032)", "-0.74 | -2.15 | 0.595 | 2.916", "-0.35 | -1.03 | 0.137 | 1.900", "0.00 | 0.00 | 0.000 | 1.090", "0.25 | 0.73 | 0.071 | 0.630", "0.50 | 1.46 | 0.285 | 0.286", "0.75 | 2.19 | 0.646 | 0.073", "1.00 | 2.92 | 1.155 | 0.000", "1.35 | 3.93 | 2.107 | 0.148", "1.70 | 4.95 | 3.346 | 0.609", "2.05 | 5.97 | 4.863 | 1.409", "2.41 | 7.03 | 6.693 | 2.612"]}, "host_crystal": {"primitive_cell_Å": ["4.9192 0.0000 0.0000", "-2.4596 4.2602 0.0000", "0.0000 0.0000 5.4160"], "supercell_matrix": [[-2, 1, 0], [-2, -3, 0], [2, 1, 2]], "nearest_image_Å": 13, "means_over_directions_in_r²SCAN": {"optical_permittivity": 2.4, "static_permittivity": 4.5, "mean_longitudinal_optical_phonon_meV": 124}, "masses_of_one_band_and_valley_in_HSE06": {"electron": {"density_of_states": 0.49, "harmonic_mean": 0.49}, "hole": {"density_of_states": 4.2, "harmonic_mean": 3.0}}}, "notes_on_the_results": {"notes_with_values_in_HSE06_unless_they_name_another_method": ["This F_O–v_O(-1) lies 0.78 eV above the lowest that was found at that charge, and so is metastable. The level between the two charges' lowest states is at 5.38 eV from the valence band's edge.", "A level that involves a strongly relaxed state can depend on the cell. "]}, "run_times": ["HSE06 relaxation and search for lower electronic states in our DFT code, 4 runs (143 atoms): 18 to 27 s each on one H100.", "HSE06 in our DFT code: both charges' relaxations, the points of both curves, and the searches for lower electronic states (143 atoms): 166 s on one H100.", "HSE06 relaxation of the perfect supercell, and band edges in the primitive cell, in our DFT code (144 atoms): 15 s on one H200.", "HSE06 electron–phonon couplings with the band edges in our DFT code (143 atoms): 107 s on one H100.", "DD-r²SCAN in our DFT code: both charges' relaxations, the points of both curves, and the searches for lower electronic states (143 atoms): 194 s on one H100.", "DD-r²SCAN relaxation of the perfect supercell, and band edges in the primitive cell, in our DFT code (144 atoms): 16 s on one H200.", "HISS in our DFT code: both charges' relaxations, the points of both curves, and the searches for lower electronic states (143 atoms): 157 s on one H100.", "HISS relaxation of the perfect supercell, and band edges in the primitive cell, in our DFT code (144 atoms): 24 s on one H200.", "r²SCAN in our DFT code: both charges' relaxations, the points of both curves, and the searches for lower electronic states (143 atoms): 617 s on 32 vCPUs (AMD EPYC 9755).", "r²SCAN relaxation of the perfect supercell, and band edges in the primitive cell, in our DFT code (144 atoms): 10 s on 32 vCPUs (AMD EPYC)."]}